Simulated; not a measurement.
{"formula": "La3RuRh", "space_group": "P2_1/c", "property": "plasma frequency and Fermi velocity", "method": {"name": "r²SCAN", "program": "The DFT code and BoltzTraP2 26.3.1", "known_error": "In our tests on 28 metals, its plasma frequencies missed the measured ones by 13% in the median and were mostly too high, most of all in the magnets Fe and FeSn, at 1.7 and 2.6 times the measured."}, "notes": ["BoltzTraP2 interpolated the bands from 5913 irreducible k-points. The sums over the Fermi surface are at 300 K, without spin–orbit coupling. The plasma frequency is Drude's, unscreened. All electrons are taken to have one mean free path λ, which isn't calculated. Correlations that make electrons heavier are left out."], "values": {"plasma_frequency_eV": 1.47, "rms_fermi_velocity_1e5_m_per_s": 2.13, "resistivity_times_mean_free_path_1e-16_ohm_m2": 52.5, "lowest_plasma_frequency_eV": 1.25, "highest_plasma_frequency_eV": 1.58, "resistivity_times_mean_free_path_along_best_axis_1e-16_ohm_m2": 46.3, "resistivity_times_mean_free_path_along_worst_axis_1e-16_ohm_m2": 67.0}, "structure": {"cell": {"a": 8.782, "b": 7.575, "c": 8.593, "beta": 106.11}, "sites": [["La", "4e", 0.0432, 0.0077, 0.2231], ["La", "4e", 0.2927, 0.6743, 0.1044], ["La", "4e", 0.3488, 0.2086, 0.025], ["Ru", "4e", 0.03, 0.1893, 0.4922], ["Rh", "4e", 0.4069, 0.5231, 0.816]], "relaxed_in": "r²SCAN", "starting_structure": "a calculated one from the Alexandria database"}, "ground_state": {"method": "r²SCAN", "program": "dft", "energy_above_hull_meV_per_atom": 54, "magnetic_order": "none"}, "notes_on_the_results": {"notes": ["The plasma frequency is 1.58 eV at 8° from [101], 1.56 along b and 1.25 at 6° from [10−1], with a root mean square of 1.47. On their own k-mesh, these sums have 0.50 states per eV and atom at the Fermi level.", "The resistivity times λ is 46.3 × 10⁻¹⁶ Ω m² at 9° from [101], 48.5 along b and 67.0 at 7° from [10−1], with a harmonic mean of 52.5."]}, "run_times": {"this_property": ["r²SCAN single point with band energies, 22 runs (20 atoms, 90 k-points): from 34 s (bands at 48 k-points) to 2.2 min (bands at 720 k-points) on 16 vCPUs, summing to 34 min.", "BoltzTraP2, band interpolation and Boltzmann transport, 5 runs (20 atoms): from 3 s (11 bands, 48 irreducible k-points) to 24 s (12 bands, 2,158 irreducible k-points) on 4 vCPUs (Intel Xeon), summing to 40 s.", "BoltzTraP2, band interpolation and Boltzmann transport (20 atoms, 12 bands, 5,913 irreducible k-points): 86 s on 32 vCPUs (Intel Xeon).", "Together these used 9.9 vCPU-hours."]}}